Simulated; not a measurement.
{"formula": "C16Cl6F4", "space_group": "P2_1/c", "property": "electric field gradients and quadrupole couplings", "method": {"name": "r²SCAN+rVV10", "program": "dft", "known_error": "In our tests on 74 crystals, 83 quadrupole couplings of various elements lay typically 10% from the measured ones, and within 25% four times in five, though small ones can be far off."}, "notes": ["The gradients are for atoms at rest. Vzz is the tensor's principal value of largest size. A coupling is the size of eQVzz/h, for the isotope's tabulated quadrupole moment Q (Stone, IAEA, INDC(NDS)-0833, 2021). A site's number counts its element's sites in the structure's order.", "The remaining notes are on the crystal's structure and ground state.", "In a crystal of molecules, the gap in r²SCAN+rVV10 was typically 35 to 45% narrower than by G₀W₀ in our tests."], "caution": "Some of these results are doubtful; see the notes after them.", "structure": {"cell": {"a": 11.001, "b": 4.725, "c": 15.196, "beta": 114.18}, "sites": [["C", "4e", 0.0015, 0.2193, 0.0895], ["C", "4e", 0.046, 0.5716, 0.9856], ["C", "4e", 0.093, 0.5812, 0.3859], ["C", "4e", 0.1413, 0.1593, 0.1345], ["C", "4e", 0.1857, 0.5077, 0.0326], ["C", "4e", 0.2278, 0.6393, 0.4315], ["C", "4e", 0.2298, 0.201, 0.6077], ["C", "4e", 0.2727, 0.6571, 0.0032], ["Cl", "4e", 0.2033, 0.5936, 0.7232], ["Cl", "4e", 0.3387, 0.4579, 0.4007], ["Cl", "4e", 0.3961, 0.2176, 0.1672], ["F", "4e", 0.0591, 0.1162, 0.8176], ["F", "4e", 0.4032, 0.6138, 0.0426]], "relaxed_in": "r²SCAN+rVV10", "starting_structure": "a calculated one from the Materials Cloud three-dimensional crystals database, as copied in the data set Massive Atomic Diversity"}, "values": {"sites": {"C1": {"Vzz_1e21_V_per_m2": 1.13, "asymmetry": 0.3}, "C2": {"Vzz_1e21_V_per_m2": 1.76, "asymmetry": 0.21}, "C3": {"Vzz_1e21_V_per_m2": 3.74, "asymmetry": 0.84}, "C4": {"Vzz_1e21_V_per_m2": 2.54, "asymmetry": 0.86}, "C5": {"Vzz_1e21_V_per_m2": 1.12, "asymmetry": 0.31}, "C6": {"Vzz_1e21_V_per_m2": 2.74, "asymmetry": 0.81}, "C7": {"Vzz_1e21_V_per_m2": 2.5, "asymmetry": 0.91}, "C8": {"Vzz_1e21_V_per_m2": 3.58, "asymmetry": 0.9}, "Cl1": {"Vzz_1e21_V_per_m2": 38.2, "asymmetry": 0.23, "Vzz_axis": "towards a neighbouring C", "isotope": "35Cl", "quadrupole_coupling_size_MHz": 75.5, "highest_NQR_line_MHz": 38.1}, "Cl2": {"Vzz_1e21_V_per_m2": 38.6, "asymmetry": 0.2, "Vzz_axis": "towards a neighbouring C", "isotope": "35Cl", "quadrupole_coupling_size_MHz": 76.2, "highest_NQR_line_MHz": 38.4}, "Cl3": {"Vzz_1e21_V_per_m2": 38.2, "asymmetry": 0.28, "Vzz_axis": "towards a neighbouring C", "isotope": "35Cl", "quadrupole_coupling_size_MHz": 75.5, "highest_NQR_line_MHz": 38.2}, "F1": {"Vzz_1e21_V_per_m2": 28.4, "asymmetry": 0.25}, "F2": {"Vzz_1e21_V_per_m2": 28.5, "asymmetry": 0.24}}}, "ground_state": {"method": "r²SCAN+rVV10", "program": "dft", "energy_above_hull_meV_per_atom": 174, "magnetic_order": "none"}, "notes_on_the_results": {"notes": ["By Löwdin's projections, Cl1's p orbital along the axis of Vzz holds 1.24 electrons, and the two across it 1.93 each on average; Cl2's p orbital along the axis of Vzz holds 1.23 electrons, and the two across it 1.92 each on average; Cl3's p orbital along the axis of Vzz holds 1.24 electrons, and the two across it 1.92 each on average. These counts move charge from anions to cations, so they compare only between sites with like neighbours, and to about 0.03 electron. In our tests such counts followed large changes of a gradient, but not always those of about 10%.", "Where the asymmetry is near 1, Vzz's sign and axis say little."]}, "run_times": {"this_property": ["r²SCAN+rVV10 single point with electric field gradients (52 atoms, 60 k-points): 48 s on 16 vCPUs (Intel Xeon).", "r²SCAN+rVV10 single point (52 atoms, 60 k-points): 52 s on 16 vCPUs (Intel Xeon).", "Together these used 27 vCPU-minutes."]}}